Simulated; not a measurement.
{"property": "formation energy and charge levels of a defect in a 2D semiconductor or insulator", "host": "monolayer SnSe (puckered)", "formula": "SnSe", "defect": "As on a site of Sn", "symbol": "As_Sn", "series": ["Atoms on a site of Sn, in monolayer SnSe, with what is put in changing", "Monolayers with As on the site of a cation, with the host changing"], "method": "Plane-wave PAW DFT in our DFT code, on a free-standing monolayer that repeats only in its plane, with no symmetry and no vibrations. r²SCAN+rVV10 made 68 rough relaxations in a cell of 48 sites at one k-point, from different sites, remade bonds, random moves and net spins, and from the lowest neutral shapes among 120 relaxations in a learned potential. The search had no starts from the learned potential PET-MAD. In 3,051 other cases its starts gave a neutral form over 0.1 eV (4% of a typical gap) below the other first starts' in 1.0%, and such a form of another defect in 2.4%. That test covered only neutral states. r²SCAN+rVV10 relaxed the lowest few at each charge in the main cell of 100 sites at Γ, and HSE06, which has no dispersion here, relaxed the lowest few of those, and each charge's shape at the next. r²SCAN+rVV10 also tried HSE06's lowest. rev-vdW-DF2 relaxed only r²SCAN+rVV10's lowest, or failing that HSE06's. Each of these three functionals has its own lattice, which is held. Forces were brought under 0.025 eV/Å. The charges from −2 to +2 were tried. The screened hybrid is a single point on HSE06's structure. It is r²SCAN with a share of exact exchange that follows the sheet's calculated screening, from 7% at short range to 100% at long range. Spin–orbit coupling is only in the values that name it, which are single points with any moment along the normal. Each listed charge's lowest state in the main cell was tested by our DFT code's search for lower electronic states. A charged cell is corrected to a lone defect by our own form of the dielectric-slab correction (after Komsa and others, Phys. Rev. X 4, 031044), with r²SCAN+rVV10's static polarisabilities and the far atoms' potentials. The large cell has 196 sites.", "lab_check_and_known_error": "This kind missed its lab check for levels, sites and ionisation energies, and passed it for the type of doping. The levels were measured by tunnelling in Mo and W dichalcogenides on substrates, while these sheets are free, and are themselves uncertain by 0.1 to 0.35 eV. With spin–orbit shifts added, HSE06's one-electron levels missed 21 measured depths by 0.30 eV on average (14% of the gap, against a mark of 10%), mostly by being shallower, and ordered 87% of clearly different pairs rightly. Its charge transition levels missed 12 by 0.29 eV (15%), the screened hybrid's by 0.27 (14%), and both ordered only 55% rightly. HSE06 had the measured type of doping in 24 of 26 cases, and the site, shape or spin in 10 of 14, some of them measured on thicker crystals, and two hosts' ionisation energies missed by 3% on average. Before doubtful measurements were set aside those were 25 of 29, 10 of 15 and, for three hosts, 6%. No formation energy was checked against a measurement. In r²SCAN+rVV10, and mostly in Mo and W dichalcogenides, a cell about twice as large moved formation energies and levels by 0.02 eV on average (under 1% of the mean energy or gap), though a shallow carrier's can move by 0.2. In that functional VASP repeated 49 formation energies to 0.02 eV on average (0.7% of their mean size), and 99 levels to under 0.01 eV (0.3% of the gap). In 59 cases from across this kind, a search with three times the starts found an HSE06 state that was over 0.1 eV lower (4% of a typical gap) at 10 of 195 charges, by up to 0.85 eV, though at none in a Mo or W dichalcogenide.", "definitions": "A defect counts as named while its guests stay near their sites and no other atom leaves its own by most of a bond. Other defects of the same atoms, such as swaps, weren't searched in full. Charge transition levels are thermodynamic, between the lowest shapes and spins found at each charge, and include the weakly screened energy of charging a sheet in vacuum. Of the band gaps, only the screened hybrid's and G₀W₀'s have that energy too, so a level just beyond another method's edge (a negative depth) can be inside a free sheet's gap. The screened hybrid's depths can be a few tenths of an eV too large, as its gap is mostly wider than G₀W₀'s and lacks spin–orbit coupling. A substrate or a dielectric would narrow the gap, and make donors and acceptors shallower. A carrier spreads over the cell if its mean weight on the outer half of the atoms is over 60% of that on all. A charge that is only such a carrier isn't counted, and a method that doesn't hold a charge has no value for its levels. A defect that is positive at mid-gap acts as a donor, and one that is negative as an acceptor, while a neutral one may still be a deep trap. There two charges are given where a level lies within 0.1 eV, and a neutral defect's spread carrier counts as given up. The screening length is 2π times the in-plane polarisability. One-electron levels are Kohn–Sham eigenvalues above that method's valence band, aligned by the far atoms with no charge correction. They're among the ten bands on either side of the last filled one, less those that spread over the cell. Without spin or spin–orbit coupling each holds two electrons. HSE06's solid reservoirs have r²SCAN+rVV10's cells, which are scaled to its own minimum unless they hold layers, chains or molecules. In a limit that is rich in one of the host's elements, the monolayer sets the other's, and no further compound is considered. A method in which the monolayer is unstable against its elements has no such limits. Heights count from the bent sheet, and nearest atoms are in Å from the defect's middle, with z along the normal. Moments are Hirshfeld's. A small v is a vacancy.", "notes": ["As_Sn(-2) fits the model of its charge poorly, so its correction is less sure.", "At the charge +2, r²SCAN+rVV10 didn't hold a further hole at the defect.", "In HSE06 the charge -2 is stable over less than 0.15 eV, which is within the method's error."], "host_values": {"lattice_constants_Å": {"HSE06": [4.196, 4.51], "r²SCAN+rVV10": [4.168, 4.492], "rev-vdW-DF2": [4.267, 4.393]}, "bonds_in_HSE06_Å": {"Sn–Se": [2.69, 2.82]}, "band_gap_eV": {"HSE06": 1.6, "screened hybrid": 2.19, "r²SCAN+rVV10": 1.39, "rev-vdW-DF2": 1.01, "r²SCAN+rVV10 with spin–orbit coupling": 1.3, "G₀W₀ from r²SCAN, on HSE06's structure": 2.22}, "valence_band_from_the_vacuum_eV": {"HSE06": -4.77, "screened hybrid": -5.08, "r²SCAN+rVV10": -4.65, "rev-vdW-DF2": -4.53, "r²SCAN+rVV10 with spin–orbit coupling": -4.64}, "static_screening_length_in_r²SCAN+rVV10_Å": 116.7, "carriers_trapped_by_the_perfect_sheet": {"about": "In the same cells and methods, the sheet with no defect was searched for a pair of holes or of electrons that traps itself, from joined atoms and broken bonds, and in HSE06 for a single carrier, from a few distortions. A positive depth means that they are lower trapped than in the band, and a negative one that the state is metastable. No barrier to trapping was calculated, and none of this was checked against a measurement.", "states": [{"carriers": "two electrons", "structure_in_HSE06": "Of the host's atoms, these have drawn together: Se–Sn from 3.37 to 2.87 Å, Se–Sn from 3.37 to 2.95 Å and Sn–Sn from 4.20 to 3.13 Å. Of the host's atoms, these have drawn apart: Se–Sn from 2.82 to 3.43 Å (×2). The sheet bends by 0.4 Å across the cell.", "transition": "(0/-2)", "below_the_conduction_band_eV": {"HSE06": -0.22, "screened hybrid": 0.1, "r²SCAN+rVV10": -0.31}}]}, "formation_energy_eV_per_formula_unit": {"HSE06": -0.79, "r²SCAN+rVV10": -0.65, "rev-vdW-DF2": -0.69}}, "formation_energy_when_neutral_eV": {"from solid As (R-3m) and α-Sn": {"HSE06": 1.51, "r²SCAN+rVV10": 1.56, "rev-vdW-DF2": 1.55, "r²SCAN+rVV10 in the large cell": 1.58}, "on the two limits": "They are lower bounds, since a guest's own compounds with the host's elements may form first, which can raise them by several eV.", "Sn-rich, with As from solid As (R-3m)": {"HSE06": 1.51, "r²SCAN+rVV10": 1.56, "rev-vdW-DF2": 1.55}, "Se-rich, with As from solid As (R-3m)": {"HSE06": 0.72, "r²SCAN+rVV10": 0.91, "rev-vdW-DF2": 0.87}}, "charge_with_the_Fermi_level_at_mid_gap": {"HSE06": "+1 or -1", "screened hybrid": "+1 or -1", "r²SCAN+rVV10": "+1 or -1", "rev-vdW-DF2": "+1"}, "charges_stable_within_the_gap": {"HSE06": [1, -1, -2], "screened hybrid": [1, -1, -2]}, "charge_transition_levels": [{"transition": "(+1/0)", "from_the_vacuum_eV": {"HSE06": -3.77, "screened hybrid": -3.87, "r²SCAN+rVV10": -3.83, "rev-vdW-DF2": -3.84, "r²SCAN+rVV10 with spin–orbit coupling": -3.84, "r²SCAN+rVV10 in the large cell": -3.83}, "above_the_valence_band_eV": {"HSE06": 1.0, "screened hybrid": 1.21, "r²SCAN+rVV10": 0.82, "rev-vdW-DF2": 0.69, "r²SCAN+rVV10 with spin–orbit coupling": 0.8, "r²SCAN+rVV10 in the large cell": 0.82}, "below_the_conduction_band_eV": {"HSE06": 0.6, "screened hybrid": 0.98, "r²SCAN+rVV10": 0.57, "rev-vdW-DF2": 0.32, "r²SCAN+rVV10 with spin–orbit coupling": 0.5, "r²SCAN+rVV10 in the large cell": 0.56}, "notes_on_the_results": {"caution": ["In HSE06 the charge 0 is never the lowest (negative U)."]}}, {"transition": "(0/-1)", "from_the_vacuum_eV": {"HSE06": -4.09, "screened hybrid": -4.14, "r²SCAN+rVV10": -4.08, "rev-vdW-DF2": -4.01, "r²SCAN+rVV10 with spin–orbit coupling": -4.09, "r²SCAN+rVV10 in the large cell": -4.09}, "above_the_valence_band_eV": {"HSE06": 0.69, "screened hybrid": 0.94, "r²SCAN+rVV10": 0.58, "rev-vdW-DF2": 0.52, "r²SCAN+rVV10 with spin–orbit coupling": 0.56, "r²SCAN+rVV10 in the large cell": 0.56}, "below_the_conduction_band_eV": {"HSE06": 0.91, "screened hybrid": 1.25, "r²SCAN+rVV10": 0.81, "rev-vdW-DF2": 0.49, "r²SCAN+rVV10 with spin–orbit coupling": 0.74, "r²SCAN+rVV10 in the large cell": 0.83}, "notes_on_the_results": {"caution": ["In HSE06 the charge 0 is never the lowest (negative U)."]}}, {"transition": "(-1/-2)", "from_the_vacuum_eV": {"HSE06": -3.2, "screened hybrid": -3.27, "r²SCAN+rVV10": -3.32, "rev-vdW-DF2": -3.35, "r²SCAN+rVV10 with spin–orbit coupling": -3.32, "r²SCAN+rVV10 in the large cell": -3.34}, "above_the_valence_band_eV": {"HSE06": 1.57, "screened hybrid": 1.81, "r²SCAN+rVV10": 1.34, "rev-vdW-DF2": 1.18, "r²SCAN+rVV10 with spin–orbit coupling": 1.32, "r²SCAN+rVV10 in the large cell": 1.31}, "below_the_conduction_band_eV": {"HSE06": 0.03, "screened hybrid": 0.38, "r²SCAN+rVV10": 0.05, "rev-vdW-DF2": -0.17, "r²SCAN+rVV10 with spin–orbit coupling": -0.02, "r²SCAN+rVV10 in the large cell": 0.08}}, {"transition": "(+1/-1)", "from_the_vacuum_eV": {"HSE06": -3.93, "screened hybrid": -4.01, "r²SCAN+rVV10": -3.95, "rev-vdW-DF2": -3.93, "r²SCAN+rVV10 with spin–orbit coupling": -3.97, "r²SCAN+rVV10 in the large cell": -3.96}, "above_the_valence_band_eV": {"HSE06": 0.84, "screened hybrid": 1.08, "r²SCAN+rVV10": 0.7, "rev-vdW-DF2": 0.61, "r²SCAN+rVV10 with spin–orbit coupling": 0.68, "r²SCAN+rVV10 in the large cell": 0.69}, "below_the_conduction_band_eV": {"HSE06": 0.76, "screened hybrid": 1.12, "r²SCAN+rVV10": 0.69, "rev-vdW-DF2": 0.4, "r²SCAN+rVV10 with spin–orbit coupling": 0.62, "r²SCAN+rVV10 in the large cell": 0.7}}], "agreement_of_the_methods": "HSE06, r²SCAN+rVV10 and rev-vdW-DF2 agree on the sign of the formation energy from the elements, and span 0.05 eV, or 3% of the largest. HSE06, screened hybrid, r²SCAN+rVV10 and rev-vdW-DF2 agree on its charge at mid-gap, though a level lies close to there. From the vacuum, the 4 functionals' (+1/0) levels span 0.10 eV, or 6% of HSE06's gap. From the vacuum, the 4 functionals' (0/-1) levels span 0.13 eV, or 8% of HSE06's gap. From the vacuum, the 4 functionals' (-1/-2) levels span 0.15 eV, or 9% of HSE06's gap. From the vacuum, the 4 functionals' (+1/-1) levels span 0.08 eV, or 5% of HSE06's gap.", "states": [{"charge": 1, "method": "HSE06", "net_spin_μB": 0, "structure": "One As lies 0.36 Å inwards and 0.17 Å sideways from a site of Sn, with 3 Se at 2.38 and 2.46 (×2) Å.", "Bader_charges_e": ["As +0.62"], "one_electron_levels_in_the_gap_eV": {"HSE06": [], "r²SCAN+rVV10 with spin–orbit coupling": []}, "charge_correction_eV": 0.43, "nearest_atoms": ["As 0.00 0.00 0.98", "Se 0.00 0.56 -1.34", "Se -1.91 -1.55 1.07", "Se 1.91 -1.55 1.07", "Se -2.08 2.79 1.18", "Se 2.07 2.80 1.19", "Sn -2.08 -2.13 -1.60", "Sn 2.08 -2.13 -1.60", "Sn 2.16 2.52 -1.48", "Sn -2.16 2.52 -1.48"]}, {"charge": 0, "method": "HSE06", "net_spin_μB": 1, "structure": "One As lies 0.29 Å inwards and 0.28 Å sideways from a site of Sn, with 2 Se at 2.37 and 2.43 Å. From it, that site's other neighbours are 1 Se at 3.26 Å. Of the host's atoms, these have drawn together: Se–Sn from 3.37 to 2.94 Å.", "largest_moments_μB": ["As 0.54", "Se 0.07"], "Bader_charges_e": ["As +0.42"], "one_electron_levels_in_the_gap_eV": {"HSE06": ["0.41: up, filled, 43% on Se, 31% on As, 25% on Sn", "1.44: down, empty, 40% on Sn, 32% on Se, 28% on As"], "r²SCAN+rVV10 with spin–orbit coupling": ["0.49: filled", "1.17: empty"]}, "nearest_atoms": ["As 0.00 0.00 1.16", "Se 0.18 0.48 -1.15", "Se -1.80 -1.63 1.16", "Se 2.53 -2.04 1.34", "Se 2.32 2.70 1.32", "Se -1.88 2.80 1.25", "Sn -1.82 -2.18 -1.53", "Sn -3.99 0.25 1.39", "Sn -1.91 2.49 -1.41", "Sn 2.44 -2.20 -1.32", "Sn 2.39 2.36 -1.32"], "next_states_found": [{"higher_by_eV": {"HSE06": 0.18}, "net_spin_μB": 1, "structure": "One As lies 0.26 Å sideways from a site of Sn, with 2 Se at 2.43 Å. From it, that site's other neighbours are 1 Se at 3.11 Å. The sheet bends by 0.2 Å across the cell."}]}, {"charge": -1, "method": "HSE06", "net_spin_μB": 0, "structure": "One As lies 0.94 Å inwards and 0.30 Å sideways from a site of Sn, with 2 Se at 2.42 and 2.44 Å and 1 Sn at 2.80 Å. From it, that site's other neighbours are 1 Se at 3.37 Å. Of the host's atoms, these have drawn together: Se–Sn from 3.37 to 2.77 Å, Se–Sn from 3.37 to 2.91 Å and Se–Sn from 3.37 to 2.92 Å. Of the host's atoms, these have drawn apart: Se–Sn from 2.82 to 3.46 Å. The sheet bends by 0.4 Å across the cell.", "Bader_charges_e": ["As +0.16"], "one_electron_levels_in_the_gap_eV": {"HSE06": ["0.10: filled, 48% on Se, 38% on Sn, 14% on As"], "r²SCAN+rVV10 with spin–orbit coupling": ["0.12 (×2): filled"]}, "charge_correction_eV": 0.43, "nearest_atoms": ["As 0.00 0.00 0.37", "Se -0.24 0.96 -1.83", "Se -2.02 -1.31 0.77", "Sn 1.73 -1.77 -0.92", "Se 1.96 2.89 1.06", "Se 2.35 -2.02 1.71", "Se -2.20 2.97 0.89", "Sn -2.18 -2.12 -1.79", "Sn 2.08 2.59 -1.59", "Sn -4.20 0.54 1.12"], "next_states_found": [{"higher_by_eV": {"HSE06": 0.17}, "net_spin_μB": 0, "structure": "One As lies 0.81 Å sideways from a site of Sn, with 2 Se at 2.41 and 2.44 Å and 1 Sn at 2.74 Å. From it, that site's other neighbours are 1 Se at 3.64 Å. Of the host's atoms, these have drawn together: Se–Sn from 3.37 to 2.85 Å and Se–Sn from 3.37 to 2.96 Å. Of the host's atoms, these have drawn apart: Se–Sn from 2.82 to 4.02 Å. The sheet bends by 0.3 Å across the cell."}, {"higher_by_eV": {"HSE06": 0.21}, "net_spin_μB": 0, "structure": "One As lies 0.10 Å outwards and 1.33 Å sideways from a site of Sn, with 2 Se at 2.40 and 2.43 Å and 1 Sn at 2.79 Å. From it, that site's other neighbours are 2 Se at 3.48 and 4.45 Å. Of the host's atoms, these have drawn together: Se–Sn from 3.37 to 2.87 Å, Se–Sn from 3.37 to 2.94 Å and Se–Sn from 3.37 to 2.97 Å. Of the host's atoms, these have drawn apart: Se–Sn from 2.82 to 3.47 Å. The sheet bends by 0.4 Å across the cell."}]}, {"charge": -2, "method": "HSE06", "net_spin_μB": 1, "structure": "One As lies 1.53 Å inwards and 0.33 Å sideways from a site of Sn, with 1 Se at 2.39 Å and 2 Sn at 2.77 and 2.83 Å. From it, that site's other neighbours are 2 Se at 3.37 and 3.41 Å. Of the host's atoms, these have drawn together: Se–Sn from 3.37 to 2.85 Å, Se–Sn from 3.37 to 2.91 Å and Se–Sn from 3.37 to 2.96 Å. Of the host's atoms, these have drawn apart: Se–Sn from 2.82 to 3.40 Å. The sheet bends by 0.3 Å across the cell.", "largest_moments_μB": ["As 0.38", "Sn 0.10", "Se 0.05"], "Bader_charges_e": ["As -0.12"], "one_electron_levels_in_the_gap_eV": {"HSE06": ["0.11: up, filled, 46% on Se, 33% on Sn, 21% on As", "0.84: down, empty, 36% on Sn, 33% on Se, 31% on As"], "r²SCAN+rVV10 with spin–orbit coupling": ["0.12: filled", "0.15: filled", "0.56: empty"]}, "charge_correction_eV": 1.76, "nearest_atoms": ["As -0.02 -0.16 -0.22", "Se 0.02 1.08 -2.27", "Sn 1.81 -1.97 -1.24", "Sn -1.91 -2.05 -1.17", "Se -2.28 -2.01 1.46", "Se 2.33 -2.03 1.39", "Se 2.07 2.76 0.90", "Se -2.03 2.78 0.89", "Sn -2.26 2.63 -1.77", "Sn 2.29 2.62 -1.76", "Se -0.02 -4.11 -1.15", "Sn -4.11 0.09 1.35", "Sn 4.16 0.07 1.32"], "next_states_found": [{"higher_by_eV": {"HSE06": 0.45}, "net_spin_μB": 1, "structure": "One Sn lies 0.37 Å outwards and 1.07 Å sideways from a site of Sn, with 2 Se at 2.73 and 2.80 Å and 1 As at 2.74 Å. From it, that site's other neighbours are 1 Se at 4.04 Å. One As lies 0.15 Å outwards and 0.49 Å sideways from a site of Sn, with 1 Se at 2.37 Å and 1 Sn at 2.74 Å. From it, that site's other neighbours are 2 Se at 3.37 and 3.67 Å. Those two sites are 4.20 Å apart, in one plane of atoms. Of the host's atoms, these have drawn together: Se–Sn from 3.37 to 2.81 Å and Se–Sn from 3.37 to 2.95 Å. The sheet bends by 0.5 Å across the cell."}, {"higher_by_eV": {"HSE06": 0.55}, "net_spin_μB": 1, "structure": "One As lies 0.44 Å outwards and 1.02 Å sideways from a site of Sn, with 1 Se at 2.39 Å and 1 Sn at 2.67 Å. From it, that site's other neighbours are 2 Se at 3.01 and 3.75 Å. Of the host's atoms, these have drawn together: Se–Sn from 3.37 to 2.81 Å, Se–Sn from 3.37 to 2.93 Å and Se–Sn from 3.37 to 2.94 Å. Of the host's atoms, these have drawn apart: Se–Sn from 2.82 to 3.34 Å and Se–Sn from 2.82 to 4.08 Å. The sheet bends by 0.4 Å across the cell."}]}], "lowest_neutral_shapes_of_the_search": [{"method": "r²SCAN+rVV10, roughly, in the small cell", "above_the_lowest_eV": 0.0, "net_spin_μB": 1, "structure": "One As lies 0.32 Å inwards and 0.26 Å sideways from a site of Sn, with 2 Se at 2.37 and 2.44 Å. From it, that site's other neighbours are 1 Se at 3.22 Å. Of the host's atoms, these have drawn together: Se–Sn from 3.36 to 2.93 Å."}, {"method": "r²SCAN+rVV10, roughly, in the small cell", "above_the_lowest_eV": 0.26, "net_spin_μB": 1, "structure": "One As lies 0.31 Å inwards and 0.72 Å sideways from a site of Sn, with 2 Se at 2.36 and 2.47 Å. From it, that site's other neighbours are 2 Se at 3.17 and 3.62 Å. Of the host's atoms, these have drawn together: Se–Sn from 3.36 to 2.93 Å and Se–Sn from 3.36 to 2.96 Å. Of the host's atoms, these have drawn apart: Se–Sn from 2.81 to 3.31 Å."}], "run_times": ["r²SCAN+rVV10 single point in our DFT code (48 atoms): 23 s on 4 vCPUs (AMD EPYC).", "r²SCAN+rVV10 rough relaxations of the search, up to eight in turn, in our DFT code, 16 runs (48 atoms): 114 to 1,797 s each on 4 vCPUs (AMD EPYC 9755).", "relaxations with a learned potential, and not DFT (48 atoms): 7 s on one shared H100.", "r²SCAN+rVV10 single point in our DFT code, 6 runs (100 atoms): 43 to 203 s each on 16 vCPUs (AMD EPYC, AMD EPYC 9755, Intel Xeon 6975P-C).", "r²SCAN+rVV10 relaxation in our DFT code, 12 runs (100 atoms): 113 to 872 s each on 16 vCPUs (AMD EPYC 9755, Intel Xeon 6975P-C, Intel Xeon Platinum 8259CL).", "HSE06 single point in our DFT code (100 atoms): 12 s on one H200.", "HSE06 relaxation in our DFT code, 16 runs (100 atoms): 12 to 39 s each on one H100.", "HSE06 search for a lower electronic state in our DFT code, 4 runs (100 atoms): 34 to 42 s each on one H100.", "r²SCAN+rVV10 search for a lower electronic state in our DFT code, 4 runs (100 atoms): 276 to 385 s each on 16 vCPUs (AMD EPYC 9755).", "screened hybrid single point in our DFT code (100 atoms): 36 s on one H200.", "screened hybrid single point with a search for a lower electronic state in our DFT code, 4 runs (100 atoms): 47 to 118 s each on one H100.", "rev-vdW-DF2 single point in our DFT code (100 atoms): 33 s on 16 vCPUs (AMD EPYC).", "rev-vdW-DF2 relaxation with a search for a lower electronic state in our DFT code, 4 runs (100 atoms): 103 to 382 s each on 16 vCPUs (AMD EPYC 9755).", "r²SCAN+rVV10 spin–orbit single point in our DFT code (100 atoms): 15 s on one H200.", "r²SCAN+rVV10 spin–orbit single point with a search for a lower electronic state in our DFT code, 4 runs (100 atoms): 13 to 38 s each on one H100.", "r²SCAN+rVV10 single point in our DFT code (196 atoms): 20 s on one H100.", "r²SCAN+rVV10 relaxation in our DFT code, 4 runs (196 atoms): 18 to 37 s each on one H100."]}